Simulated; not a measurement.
{"reaction": "Li(dmae) → Li + dmae", "what": "Loss of dmae from (2-dimethylaminoethoxo)lithium as a radical, in the gas", "ligands": {"dmae": "2-dimethylaminoethoxo"}, "about": "Each species is calculated as one uncharged molecule in vacuum, in its lowest form found, whatever its form in a real solid, liquid or vapour. Molecules are chosen to fill series, and some have never been made.", "series": ["Loss of dmae from M(dmae) as a radical, in the gas", "Loss of X from LiX as a radical, in the gas"], "method": {"program": "The DFT code, in Gaussian basis sets, with all electrons and scalar relativity (X2C).", "structures": "Shapes, conformers and spins were searched with the learned potential OrbMol-v2. The lowest few of each spin were then relaxed in PBE0-D3(BJ), which also gave the harmonic vibrations. That used x2c-TZVPPall on C and H, and the energies' basis on other atoms.", "energies": "Single points on those structures, each with a search for lower electronic states, in x2c-TZVPPall (quadruple zeta from K on) with added diffuse functions, and with no counterpoise correction. Open shells are unrestricted, and so is a singlet where that lowers it. Each species has the spin that is lowest in ωB97M-V, which is the main method. ωB97M(2) is a double hybrid.", "CCSD(T)": "On restricted Hartree–Fock orbitals, in x2c-TZVPPall, plus MP2's change on going to x2c-QZVPPall with added diffuse functions. Hf to Hg instead have cc-pwCVTZ-PP and cc-pwCVQZ-PP, with core potentials. The valence is correlated, with any shells just under it, and the rest is frozen. It isn't extrapolated to a complete basis.", "thermal_terms": "An ideal gas at 1 bar, of rigid rotors with PBE0-D3(BJ)'s unscaled harmonic vibrations. The entropy of modes under about 100 cm⁻¹ is damped by Grimme's formula. Only one conformer counts, so entropies and free energies of floppy molecules are rough. All the methods share these terms, and the spin–orbit shift.", "charges_and_bond_orders": "Intrinsic charges and spin populations come from the DFT code's own form of intrinsic atomic orbitals, and bond orders are Wiberg–Mayer indices in similar orbitals.", "spin_orbit_coupling": "Only degenerate radicals' first-order lowering is counted, from their PBE0 orbitals, or for a free atom from the DFT code's built-in PBE atom."}, "check_against_measurements": "This reaction counts as unchecked, as the check had too few cases like it. On 36 measured main-group bond enthalpies (nearly all to H, halogens or alkyls, and none of them to Ga or In), ωB97M-V is off by a mean of 10 kJ/mol (3.1%), and passes the marks that were set beforehand.", "check_of_the_search": "Of 139 random reactions that were searched again, with 2.5 times the effort and other random starts, 0 of 263 species and 2 of 32 saddles came out over 4 kJ/mol lower. The largest fall in a barrier was 41 kJ/mol (13%). The reaction enthalpies moved by a mean of 0.1 kJ/mol (0.04%). That leaves out 1 whose repeat hadn't ended.", "products_less_reactants": {"enthalpy_at_298_K_kJ_per_mol": {"ωB97M-V": 416.4, "PBE0-D3(BJ)": 382.2, "r²SCAN-D4": 369.3, "ωB97M(2)": 412.6, "CCSD(T)": 428.1}, "agreement": "The 5 values agree on its sign. They span 59 kJ/mol, or 14% of ωB97M-V's.", "its_parts_kJ_per_mol": {"ωB97M-V electronic energy": 423.0, "spin–orbit shift": 0.0, "PBE0-D3(BJ) zero-point energy": -11.3, "heating to 298 K": 4.7}, "PBE0-D3(BJ)_entropy_at_298_K_J_per_mol_K": 135, "ωB97M-V_Gibbs_energy_at_1_bar_kJ_per_mol": {"298 K": 376, "500 K": 349, "700 K": 321}, "D3(BJ)_dispersion's_part_of_PBE0's_value_kJ_per_mol": 6.5}, "the_broken_bond_in_PBE0-D3(BJ)": {"ligand": "dmae", "binds": "by 2 of its 2 possible donor atoms", "distances_Å": {"Li–O": 1.696, "Li–N": 2.034}, "sum_of_those_bonds'_orders": 0.29, "ligand's_intrinsic_charge_e": -0.87, "ligand's_Bader_charge_e": -0.9, "electronic_energy_to_part_the_unrelaxed_fragments_kJ_per_mol": 423, "their_relaxation_afterwards_kJ_per_mol": {"the rest": 0, "the ligand": -36}}, "ceilings_on_the_rate": {"method": "A rough ceiling, as no path was searched: the equilibrium constant, times the rate at which the two products would rejoin if every collision of hard spheres 5 Å across did so, and at most kT/h. A barrier to rejoining, a change of spin or the need to line up makes the real rate lower, perhaps by powers of ten. It's the forward rate alone, in the high-pressure limit, so a small molecule at a reactor's pressure can be far slower, and a surface far faster. The rates aren't checked against measurements, and an error of 10 kJ/mol changes one 8-fold at 300 °C. The methods share their entropies, whose error can be tenfold too, and isn't in the spread.", "200 °C": {"log10_of_the_rate_per_s": {"ωB97M-V": -28.7, "PBE0-D3(BJ)": -25.0, "r²SCAN-D4": -23.5, "ωB97M(2)": -28.3, "CCSD(T)": -30.0}, "spread_across_methods_in_powers_of_ten": 6.5, "in_ωB97M-V": {"set_by": "the products' parting", "ΔH_kJ_per_mol": 417, "log10_of_the_prefactor_of_exp(−ΔH/RT)_per_s": 17.3}}, "300 °C": {"log10_of_the_rate_per_s": {"ωB97M-V": -20.7, "PBE0-D3(BJ)": -17.6, "r²SCAN-D4": -16.5, "ωB97M(2)": -20.4, "CCSD(T)": -21.8}, "spread_across_methods_in_powers_of_ten": 5.4, "in_ωB97M-V": {"set_by": "the products' parting", "ΔH_kJ_per_mol": 418, "log10_of_the_prefactor_of_exp(−ΔH/RT)_per_s": 17.3}}, "400 °C": {"log10_of_the_rate_per_s": {"ωB97M-V": -15.1, "PBE0-D3(BJ)": -12.5, "r²SCAN-D4": -11.5, "ωB97M(2)": -14.8, "CCSD(T)": -16.0}, "spread_across_methods_in_powers_of_ten": 4.6, "in_ωB97M-V": {"set_by": "the products' parting", "ΔH_kJ_per_mol": 418, "log10_of_the_prefactor_of_exp(−ΔH/RT)_per_s": 17.3}}}, "species": [{"species": "Li(dmae)", "name": "(2-dimethylaminoethoxo)lithium", "formula": "C4H10LiNO", "spin": "singlet", "starts_relaxed": {"by the learned potential": 24, "by DFT, until clearly higher": 1}, "in_PBE0-D3(BJ)": {"bonds_to_the_centre": [{"ligand": "dmae", "count": 1, "binds": "by 2 of its 2 possible donor atoms", "distances_Å": {"Li–O": 1.696, "Li–N": 2.034}, "sum_of_those_bonds'_orders": 0.29, "ligand's_intrinsic_charge_e": -0.87}], "angles_degrees": {"N–Li–O": [96]}, "centre's_charge_e": {"intrinsic": 0.87, "Bader": 0.9}, "dipole_moment_D": 5.48, "highest_filled_level_eV": -5.35, "orbital_gap_eV": 4.72, "zero_point_energy_kJ_per_mol": 379.7, "entropy_at_298_K_J_per_mol_K": 359, "strongest_harmonic_infrared_bands_[cm⁻¹,km/mol]": [[760, 92], [1164, 135], [2850, 128], [2891, 130], [2987, 118]], "atoms_Å": "Li 0.000 0.000 0.000; O 0.689 0.981 -1.200; C 1.689 0.297 -1.822; C 2.199 -0.872 -0.967; N 1.085 -1.669 -0.417; C 0.370 -2.359 -1.482; C 1.576 -2.631 0.554; H 2.581 0.917 -2.040; H 1.385 -0.106 -2.812; H 2.891 -1.522 -1.530; H 2.744 -0.464 -0.110; H 1.026 -3.054 -2.027; H -0.458 -2.932 -1.060; H -0.028 -1.634 -2.192; H 2.274 -3.351 0.102; H 2.100 -2.112 1.358; H 0.743 -3.190 0.984"}}, {"species": "Li", "name": "lithium atom", "formula": "Li", "spin": "doublet", "⟨S²⟩_in_ωB97M-V": 0.75, "in_PBE0-D3(BJ)": {"centre's_intrinsic_spin_population": 1.0, "dipole_moment_D": 0.0, "highest_filled_level_eV": -3.81, "orbital_gap_eV": 3.04, "zero_point_energy_kJ_per_mol": 0.0, "entropy_at_298_K_J_per_mol_K": 139, "atoms_Å": "Li 0.000 0.000 0.000"}}, {"species": "dmae", "name": "2-dimethylaminoethoxyl radical", "formula": "C4H10NO", "smiles": "CN(C)CC[O]", "spin": "doublet", "⟨S²⟩_in_ωB97M-V": 0.758}], "run_times": ["search over shapes, conformers and spins, with the learned potential OrbMol-v2, 2 runs (16 to 17 atoms): 35 to 62 s each on 4 vCPUs (AMD EPYC, Intel Xeon).", "PBE0-D3(BJ) relaxations and vibrations, in the DFT code (17 atoms): 75 s on 8 vCPUs (AMD EPYC).", "single points in four functionals, with PBE0's charges and bond orders, in the DFT code (17 atoms): 80 s on 8 vCPUs (AMD EPYC).", "PBE0-D3(BJ) relaxations and vibrations, in the DFT code, 2 runs (1 to 16 atoms): 8 to 90 s each on 4 vCPUs (AMD EPYC).", "single points in four functionals, with PBE0's charges and bond orders, in the DFT code, 2 runs (1 to 16 atoms): 13 to 119 s each on 4 vCPUs (AMD EPYC).", "CCSD(T) in a triple-zeta basis, and MP2 in a quadruple-zeta one, in the DFT code, 2 runs (16 to 17 atoms): 101 to 837 s each on 16 vCPUs (AMD EPYC).", "CCSD(T) in a triple-zeta basis, and MP2 in a quadruple-zeta one, in the DFT code (1 atoms): 5 s on 4 vCPUs (AMD EPYC).", "PBE0-D3(BJ) single points of the two unrelaxed fragments, in the DFT code (16 atoms): 20 s on 4 vCPUs (AMD EPYC)."]}